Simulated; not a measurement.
{"formula": "Mg2HfPt3", "space_group": "P-3m1", "property": "electric field gradients and quadrupole couplings", "method": {"name": "r²SCAN", "program": "dft", "known_error": "In our tests on 74 crystals, 83 quadrupole couplings of various elements lay typically 10% from the measured ones, and within 25% four times in five, though small ones can be far off."}, "notes": ["Spin–orbit coupling is left out, which can move the gradients at and beside Hf and Pt. In our tests it moved some heavy elements' by next to nothing, and Bi's in Bi₂Se₃ by over half."], "caution": "Some of these results are doubtful; see the notes after them.", "structure": {"cell": {"a": 4.561, "c": 11.085}, "sites": [["Mg", "1a", 0, 0, 0], ["Mg", "1b", 0, 0, 0.5], ["Mg", "2d", "1/3", "2/3", 0.158], ["Hf", "2d", "1/3", "2/3", 0.6689], ["Pt", "2c", 0, 0, 0.2514], ["Pt", "2d", "1/3", "2/3", 0.4117], ["Pt", "2d", "1/3", "2/3", 0.9122]], "relaxed_in": "r²SCAN", "starting_structure": "a calculated one from the Alexandria database"}, "values": {"sites": null}, "ground_state": {"method": "r²SCAN", "program": "dft", "energy_above_hull_meV_per_atom": 17, "magnetic_order": "none"}, "notes_on_the_results": {"notes": ["The gradients are for atoms at rest. Vzz is the tensor's principal value of largest size, in 10²¹ V/m², and η its asymmetry. A site's number counts its element's sites in the structure's order. None is given as a value, since a gradient at Pt didn't settle.", "At Pt1, Vzz = −2.35 along c (towards a neighbouring Mg) and η = 0.", "The gradient at Pt2 didn't settle, since its Vzz of about −1.03 changes by 0.43 on a coarser mesh of k-points.", "At Pt3, Vzz = +11.1 along c (along its bonds to Hf and Mg) and η = 0.", "By Löwdin's projections, Pt1's d orbitals hold 9.16 electrons, and dxy + dx²−y² − (dxz + dyz)/2 − dz² is −0.09, with z along the axis of Vzz; Pt3's d orbitals hold 9.34 electrons, and dxy + dx²−y² − (dxz + dyz)/2 − dz² is +0.11, with z along the axis of Vzz. These counts move charge from anions to cations, so they compare only between sites with like neighbours, and to about 0.03 electron. A positive imbalance makes Vzz more positive, but uneven p orbitals, which aren't counted, often outweigh it.", "Vzz at other sites: Mg1 −0.10, Mg2 −0.51, Mg3 +0.17, Hf +1.84.", "At another element's site that isn't called unsure, a coarser mesh of k-points may change the gradient by up to a quarter, or by 0.04 × 10²¹ V/m² where it is small."]}, "run_times": {"this_property": ["r²SCAN single point with electric field gradients (12 atoms, 1,125 k-points, 800 eV cutoff): 47 s on 16 vCPUs (AMD EPYC).", "r²SCAN single point with electric field gradients (12 atoms, 605 k-points, 800 eV cutoff): 58 s on 4 vCPUs (AMD EPYC).", "r²SCAN single point (12 atoms, 605 k-points): 39 s on 4 vCPUs (AMD EPYC).", "Together these used 19 vCPU-minutes."]}}